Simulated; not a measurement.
{"formula": "RbZnVCl6", "space_group": "C2", "property": "refractive index and optical absorption", "method": {"name": "r²SCAN+U+rVV10 by independent particles, moved to HSE06's gap, without excitons, local fields, phonons or spin–orbit coupling", "program": "dft", "known_error": "We have no test on magnets, and in our tests on 54 other crystals with direct gaps over 1.2 eV, it missed the refractive index measured below the gap by 3% on average."}, "notes": ["In a magnet one shift for all transitions is crude, and those within an ion's own shell, which colour many such crystals, are missing.", "The onsets share the error of HSE06's gap. In our tests on 44 magnetic insulators of 3d metals, HSE06 missed the measured gap, mostly an edge of absorption, by 0.7 eV on average, and was usually too wide.", "The remaining notes are on the crystal's structure and ground state.", "In our tests on five chlorides and bromides, the gap in r²SCAN with a U was up to 1.5 eV too narrow.", "r²SCAN+U+rVV10 can choose the wrong magnetic order, or give one to a crystal that really has none.", "With a U, an order of the d orbitals can distort a crystal far more than it really does."], "caution": "Some of these results are doubtful; see the notes after them.", "structure": {"cell": {"a": 6.299, "b": 10.841, "c": 7.246, "beta": 90.65}, "sites": [["Rb", "2a", 0, 0, 0], ["Zn", "2b", 0, 0.3314, 0.5], ["V", "2b", 0, 0.6674, 0.5], ["Cl", "4c", 0.1245, 0.5019, 0.6931], ["Cl", "4c", 0.1793, 0.8114, 0.6918], ["Cl", "4c", 0.189, 0.181, 0.6889]], "relaxed_in": "r²SCAN+U+rVV10 (U = 1 eV on V)", "starting_structure": "a calculated one from the Alexandria database"}, "values": {"refractive_index_at_long_wavelengths": 1.73, "electronic_permittivity": 3.0, "refractive_index_at_589_nm": 1.77, "refractive_index_at_589_nm_by_polarisation": {"at 23° from c": 1.74, "at 24° from a": 1.78, "at 6° from b": 1.78}, "birefringence_at_long_wavelengths": 0.033, "birefringence_at_589_nm": 0.04, "abbe_number": 28, "onset_of_direct_absorption_at_1_per_μm_eV": 3.13, "onset_above_band_gap_eV": 0.1, "onset_of_direct_absorption_at_10_per_μm_eV": 5.47, "direct_absorption_at_589_nm_per_μm": 0, "efficiency_of_an_ideal_solar_cell_0.5_μm_thick_by_direct_absorption_percent": 1.0}, "ground_state": {"method": "r²SCAN+U+rVV10", "program": "dft", "energy_above_hull_meV_per_atom": 34, "magnetic_order": "antiferromagnetic"}, "notes_on_the_results": {"notes": ["Every transition is moved up by 1.44 eV, which makes the least direct gap 3.04 eV, as in HSE06. That is also its band gap, to within 0.02 eV.", "The transition across r²SCAN+U+rVV10's least direct gap is forbidden or nearly so: its Kane energy 2|p|²/m is under 0.01 eV. No transition at that point up to 3.0 eV higher has a mean Kane energy of 1 eV.", "Some polarisation reaches 1 per μm at 3.09 eV, but from 3.35 to 3.86 eV none does, and only at 4.22 eV do they all. The first polarisation lies at 27° from b and the last at 9° from c, 80° apart. In between, the strongest absorption falls back to 0.00 per μm, at 3.50 eV.", "Up to 10 eV, the mean ε₂, smoothed by 0.1 eV, has peaks of 0.69 at 4.6 eV, 2.7 at 7.0 eV and 2.4 at 8.5 eV.", "The mean indices, the absorption, its onsets and the efficiency are from n and k averaged over the three principal polarisations, whose permittivities are the eigenvalues of the complex tensor. The electronic permittivity is the mean of those eigenvalues in the static limit, and so needn't be the mean index squared.", "Sunlight (AM1.5G) offers 1.7 mA/cm² above the band gap of 3.03 eV, of which a film 500 nm thick on a mirror, with no reflection at its front, absorbs 0.4. With only the radiative loss of a perfect absorber with that gap, a film's efficiency would be 1.0%.", "A weaker band lies below the main absorption, and the onset at 1 per μm may be either's.", "The remaining notes are on the crystal's structure and ground state.", "The crystal's relaxation began in space group P312 with 9 atoms in the primitive cell, and didn't keep that symmetry."]}, "run_times": {"this_property": ["HSE06 single point with band energies (18 atoms, 18 k-points, bands at 6 k-points, spin-polarised): 1.7 min on 16 vCPUs (Intel Xeon).", "r²SCAN+U+rVV10 single point with independent-particle optics (18 atoms, 90 k-points, 175 bands, k·p interpolation between the k-points, spin-polarised): 5.6 min on 16 vCPUs (Intel Xeon).", "r²SCAN+U+rVV10 single point with independent-particle optics (18 atoms, 90 k-points, 1 k-point for the optics, 43 empty bands, spin-polarised): 2.1 min on 16 vCPUs (Intel Xeon).", "Together these used 2.5 vCPU-hours."]}}